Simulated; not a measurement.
{"formula": "Ti6NiTe2", "space_group": "P-62m", "property": "orbital make-up of the electronic states", "method": {"name": "r²SCAN, with Löwdin's projections of the states", "program": "our DFT code", "known_error": "In our tests on 61 crystals, our DFT code and VASP agreed within 0.05 eV on a centre and 1 point on a share nine times in ten, but another choice of orbitals often changes a share by 10 to 60% of itself, and typically moves a centre by 0.1 eV, or by 0.3 for an early metal's d and 0.7 for a metal's p."}, "notes": ["Our DFT code projects the states on free atoms' orbitals, made orthogonal by Löwdin's method, and our own script averages over energy, so counts and shares are approximate.", "A shell's centre is the mean energy of the middle 80% of its filled states, over all its element's atoms, and its marks are the means around their 10% and 90% points. Its count includes its share of the bonds, so a formally empty shell has one too.", "Energies are from the Fermi level, and states are counted down to −12 eV, or −17 for Ti 3d, Te 5s and Te 5p. A shell may have gaps between its marks, so its centre is a mean and needn't be a level. Weight in a distant band can pull a mark far out, and the centre too.", "Densities of states are of both spins, and are converged to about 5%, except beside narrow peaks and in dips. Those at the Fermi level are averaged over about 0.1 eV, so beside a steep edge they take in its tail.", "The rest of the states lies in shells that aren't named, such as most elements' outer s, or in no orbital, as between the atoms. Most metals' empty p shells aren't projected on, so their neighbours' counts and shares take in part of that weight.", "These states are calculated without spin–orbit coupling, which would split Te 5p."], "values": {"filled_shells": {"Ti 3d": {"electrons_per_atom": 3.1, "centre_eV": -1.57, "lower_mark_eV": -4.6, "upper_mark_eV": -0.3}, "Ni 3d": {"electrons_per_atom": 8.7, "centre_eV": -2.81, "lower_mark_eV": -3.2, "upper_mark_eV": -1.5}, "Te 5s": {"electrons_per_atom": 1.6, "centre_eV": -13.37, "lower_mark_eV": -14.0, "upper_mark_eV": -10.9}, "Te 5p": {"electrons_per_atom": 4.4, "centre_eV": -5.3, "lower_mark_eV": -6.8, "upper_mark_eV": -3.0}}, "states_at_the_fermi_level_per_eV_per_atom": 0.69, "mean_states_per_eV_per_atom_in_ranges_from_the_fermi_level": {"−1.5 to 0 eV": 1.01, "−0.3 to 0 eV": 0.77, "0 to 0.3 eV": 0.58, "0 to 1.5 eV": 1.07}, "shares_at_the_fermi_level_percent": {"Ti 3d": 88, "Ni 3d": 6, "Te 5p": 1, "the rest": 6}, "states_at_the_fermi_level_per_eV_per_atom_of_its_element": {"Ti 3d": 0.91, "Ni 3d": 0.34, "Te 5s": 0.005, "Te 5p": 0.022}}, "structure": {"cell": {"a": 7.157, "c": 3.521}, "sites": [["Ti", "3f", 0.3985, 0, 0], ["Ti", "3g", 0.7646, 0, 0.5], ["Ni", "1a", 0, 0, 0], ["Te", "2d", "1/3", "2/3", 0.5]], "relaxed_in": "r²SCAN", "starting_structure": "a calculated one from the Open Quantum Materials Database"}, "ground_state": {"method": "r²SCAN", "program": "our DFT code", "energy_above_hull_meV_per_atom": 0, "magnetic_order": "none"}, "notes_on_the_results": {"notes": ["Within 1.5 eV of the Fermi level the density of states, per eV and atom and averaged over about 0.1 eV, is highest (1.65) at +1.00 eV. Within 1.5 eV of the Fermi level it is lowest (0.54) at +0.15 eV."]}, "run_times": {"this_property": ["Our DFT code, r²SCAN single point with density of states (9 atoms, 360 k-points, 2,299-point k-mesh for the density of states): 22 s on 16 vCPUs (AMD EPYC)."]}}